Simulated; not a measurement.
{"material": "amorphous La₀.₇B₀.₃O₁.₀₉N₀.₂₇ on 4H-SiC", "family": "amorphous insulators on GaN and silicon carbide", "design": {"channel": "4H-SiC", "host": "La", "guest": "B", "share": 0.3, "nitrogen": 0.2}, "what": "one periodic stack of amorphous La₀.₇B₀.₃O₁.₀₉N₀.₂₇ and 4H-SiC(0001), with two interfaces", "formula": "La28B12C120H24N12O54Si120", "method": "Quenched from the melt with the learned potential PET-MAD, and partly relaxed in r²SCAN with the channel's inner planes held. The barriers use this stack's line-up, HSE06 edges for the channel, and dielectric-dependent PBE0 edges for the vibrating glass. The channel is two mirrored halves, whose backs are capped with hydrogen and face each other across a gap.", "check_against_measurements": {"summary": "Barriers for holes were compared with 18 photoemission values from three groups, mostly of simple oxides on GaN. A change of insulator within one group's values was 0.63 eV off, against 1.03 eV for predicting no change, but among the metal oxides alone it was hardly better than predicting no change. Barriers for electrons failed the same check (1.6 eV off, no better than no change), and oxynitrides, the interface's own dipole and the other properties are unchecked.", "properties": {"barrier for holes": {"bar": "missed, with an error in a change of 0.63 eV, where 0.5 was allowed and predicting no change gives 1.03", "least_change_taken_as_resolved": "0.65 eV"}}, "failed": {"barrier for electrons": "an error in a change of 1.63 eV, against a bar of 0.50 and 1.60 for predicting no change"}}, "known_limit": "Against 12 measured cases on GaN and SiC, ten of this method's conduction edges were within about 0.8 eV, as often high as low. MgO's was about 3 eV too low, and that of an oxide of Al and Ti 1.5 eV too high. So a change in the barrier for electrons between insulators was no better than predicting none.", "caveats": ["By our own rule, a cell is partly crystallised if its cations' strongest Bragg peak is over half a perfect crystal's. Glassy ones have 0.15 to 0.4 of it, and some lie between.", "The hybrid's gaps of these glasses can miss those of real films by about 2 eV either way. Silica's is 9.9 eV against a measured 8.9 (Afanas'ev and Stesmans, 2000), and MgO's barriers on GaN are 2.3 eV for holes and 0.1 for electrons, against a measured 1.2 and 2.8 (Supardan and colleagues, 2019)."], "quench_ps": 13.8, "partly_crystallised": false, "strongest_bragg_peak_of_the_cations": 0.175, "barriers_ev": {"electrons": 1.322, "holes": -0.05}, "r2scan_gap_at_one_k_point_ev": 0.743, "largest_force_left_ev_angstrom": 0.262, "structure_from_learned_potential": {"lattice_angstrom": [[9.228, 5.328, 0.0], [-9.228, 5.328, 0.0], [0.0, 0.0, 46.884]], "sites_fractional": [["Si", 0.0011, 0.4992, 0.5834], ["Si", 0.1683, 0.8376, 0.5852], ["Si", 0.0005, 0.005, 0.5866], ["Si", 0.1647, 0.3391, 0.586], ["Si", 0.3345, 0.6735, 0.5852], ["Si", 0.3348, 0.1715, 0.5856], ["Si", 0.5008, 0.5039, 0.5873], ["Si", 0.6697, 0.8417, 0.5842], ["Si", 0.5003, 0.0051, 0.5828], ["Si", 0.6698, 0.3344, 0.5834], ["Si", 0.8361, 0.6696, 0.586], ["Si", 0.8252, 0.1647, 0.584], ["C", 0.1664, 0.6694, 0.5712], ["C", 0.332, 0.004, 0.5709], ["C", 0.1676, 0.1718, 0.5725], ["C", 0.3346, 0.5043, 0.5723], ["C", 0.5017, 0.8371, 0.5708], ["C", 0.5019, 0.3382, 0.5721], ["C", 0.6678, 0.6709, 0.5728], ["C", 0.8353, 0.004, 0.5709], ["C", 0.6653, 0.1686, 0.5689], ["C", 0.8361, 0.504, 0.5711], ["C", 0.001, 0.8376, 0.5721], ["C", 0.9961, 0.3314, 0.571], ["Si", 0.1665, 0.6671, 0.5309], ["Si", 0.3334, 0.0008, 0.5308], ["Si", 0.1667, 0.1676, 0.5317], ["Si", 0.3338, 0.5006, 0.5316], ["Si", 0.5004, 0.8341, 0.5307], ["Si", 0.4998, 0.3343, 0.5314], ["Si", 0.6666, 0.6672, 0.5316], ["Si", 0.834, 0.0007, 0.5309], ["Si", 0.6662, 0.1665, 0.5299], ["Si", 0.834, 0.501, 0.5309], ["Si", 0.0001, 0.8342, 0.5315], ["Si", 0.9992, 0.3325, 0.5308], ["C", 0.1667, 0.5, 0.5175], ["C", 0.3333, 0.8333, 0.5175], ["C", 0.1667, 1.0, 0.5175], ["C", 0.3333, 0.3333, 0.5175], ["C", 0.5, 0.6667, 0.5175], ["C", 0.5, 0.1667, 0.5175], ["C", 0.6667, 0.5, 0.5175], ["C", 0.8333, 0.8333, 0.5175], ["C", 0.6667, 1.0, 0.5175], ["C", 0.8333, 0.3333, 0.5175], ["C", 0.0, 0.6667, 0.5175], ["C", 0.0, 0.1667, 0.5175], ["Si", 0.1667, 0.5, 0.4771], ["Si", 0.3333, 0.8333, 0.4771], ["Si", 0.1667, 1.0, 0.4771], ["Si", 0.3333, 0.3333, 0.4771], ["Si", 0.5, 0.6667, 0.4771], ["Si", 0.5, 0.1667, 0.4771], ["Si", 0.6667, 0.5, 0.4771], ["Si", 0.8333, 0.8333, 0.4771], ["Si", 0.6667, 1.0, 0.4771], ["Si", 0.8333, 0.3333, 0.4771], ["Si", 0.0, 0.6667, 0.4771], ["Si", 0.0, 0.1667, 0.4771], ["C", 0.1667, 0.6667, 0.4637], ["C", 0.3333, 0.0, 0.4637], ["C", 0.1667, 0.1667, 0.4637], ["C", 0.3333, 0.5, 0.4637], ["C", 0.5, 0.8333, 0.4637], ["C", 0.5, 0.3333, 0.4637], ["C", 0.6667, 0.6667, 0.4637], ["C", 0.8333, 0.0, 0.4637], ["C", 0.6667, 0.1667, 0.4637], ["C", 0.8333, 0.5, 0.4637], ["C", 0.0, 0.8333, 0.4637], ["C", 0.0, 0.3333, 0.4637], ["Si", 0.1667, 0.6667, 0.4234], ["Si", 0.3333, 0.0, 0.4234], ["Si", 0.1667, 0.1667, 0.4234], ["Si", 0.3333, 0.5, 0.4234], ["Si", 0.5, 0.8333, 0.4234], ["Si", 0.5, 0.3333, 0.4234], ["Si", 0.6667, 0.6667, 0.4234], ["Si", 0.8333, 0.0, 0.4234], ["Si", 0.6667, 0.1667, 0.4234], ["Si", 0.8333, 0.5, 0.4234], ["Si", 0.0, 0.8333, 0.4234], ["Si", 0.0, 0.3333, 0.4234], ["C", 1.0, 0.5, 0.4101], ["C", 0.1667, 0.8333, 0.4101], ["C", 0.0, 0.0, 0.4101], ["C", 0.1667, 0.3333, 0.4101], ["C", 0.3333, 0.6667, 0.4101], ["C", 0.3333, 0.1667, 0.4101], ["C", 0.5, 0.5, 0.4101], ["C", 0.6667, 0.8333, 0.4101], ["C", 0.5, 1.0, 0.4101], ["C", 0.6667, 0.3333, 0.4101], ["C", 0.8333, 0.6667, 0.4101], ["C", 0.8333, 0.1667, 0.4101], ["Si", 1.0, 0.5, 0.3697], ["Si", 0.1667, 0.8333, 0.3697], ["Si", 0.0, 0.0, 0.3697], ["Si", 0.1667, 0.3333, 0.3697], ["Si", 0.3333, 0.6667, 0.3697], ["Si", 0.3333, 0.1667, 0.3697], ["Si", 0.5, 0.5, 0.3697], ["Si", 0.6667, 0.8333, 0.3697], ["Si", 0.5, 1.0, 0.3697], ["Si", 0.6667, 0.3333, 0.3697], ["Si", 0.8333, 0.6667, 0.3697], ["Si", 0.8333, 0.1667, 0.3697], ["C", 0.1667, 0.6667, 0.3562], ["C", 0.3333, 0.0, 0.3562], ["C", 0.1667, 0.1667, 0.3562], ["C", 0.3333, 0.5, 0.3562], ["C", 0.5, 0.8333, 0.3562], ["C", 0.5, 0.3333, 0.3562], ["C", 0.6667, 0.6667, 0.3562], ["C", 0.8333, 0.0, 0.3562], ["C", 0.6667, 0.1667, 0.3562], ["C", 0.8333, 0.5, 0.3562], ["C", 0.0, 0.8333, 0.3562], ["C", 0.0, 0.3333, 0.3562], ["H", 0.1667, 0.6667, 0.3334], ["H", 0.3333, 0.0, 0.3334], ["H", 0.1667, 0.1667, 0.3334], ["H", 0.3333, 0.5, 0.3334], ["H", 0.5, 0.8333, 0.3334], ["H", 0.5, 0.3333, 0.3334], ["H", 0.6667, 0.6667, 0.3334], ["H", 0.8333, 0.0, 0.3334], ["H", 0.6667, 0.1667, 0.3334], ["H", 0.8333, 0.5, 0.3334], ["H", 0.0, 0.8333, 0.3334], ["H", 0.0, 0.3333, 0.3334], ["Si", 0.9986, 0.5011, 0.9978], ["Si", 0.1711, 0.8331, 0.9987], ["Si", 0.0087, 0.0056, 0.9977], ["Si", 0.1713, 0.3387, 0.0017], ["Si", 0.3308, 0.6602, 0.0], ["Si", 0.3335, 0.1691, 0.0021], ["Si", 0.5038, 0.5027, 0.0016], ["Si", 0.6696, 0.8298, 0.9998], ["Si", 0.5036, 0.0004, 0.003], ["Si", 0.6618, 0.326, 0.9985], ["Si", 0.8295, 0.6628, 0.9993], ["Si", 0.8376, 0.1697, 0.9961], ["C", 0.1673, 0.6661, 0.0127], ["C", 0.3345, 0.0008, 0.0137], ["C", 0.168, 0.1697, 0.0142], ["C", 0.337, 0.5011, 0.0148], ["C", 0.5002, 0.8293, 0.0123], ["C", 0.5007, 0.3337, 0.0135], ["C", 0.6688, 0.6673, 0.0154], ["C", 0.8368, 0.0013, 0.0107], ["C", 0.6719, 0.1665, 0.0133], ["C", 0.8305, 0.4963, 0.0124], ["C", 0.0022, 0.8332, 0.0116], ["C", 0.0011, 0.335, 0.0123], ["Si", 0.1661, 0.6662, 0.0532], ["Si", 0.3335, 0.9998, 0.054], ["Si", 0.1663, 0.1669, 0.0541], ["Si", 0.334, 0.5004, 0.0544], ["Si", 0.5001, 0.8327, 0.0536], ["Si", 0.5007, 0.3338, 0.0539], ["Si", 0.6675, 0.667, 0.0545], ["Si", 0.8344, 0.0006, 0.0525], ["Si", 0.6682, 0.1669, 0.0535], ["Si", 0.8328, 0.4992, 0.0529], ["Si", 0.0001, 0.8332, 0.0527], ["Si", 0.9993, 0.3335, 0.053], ["C", 0.1667, 0.5, 0.067], ["C", 0.3333, 0.8333, 0.067], ["C", 0.1667, 1.0, 0.067], ["C", 0.3333, 0.3333, 0.067], ["C", 0.5, 0.6667, 0.067], ["C", 0.5, 0.1667, 0.067], ["C", 0.6667, 0.5, 0.067], ["C", 0.8333, 0.8333, 0.067], ["C", 0.6667, 1.0, 0.067], ["C", 0.8333, 0.3333, 0.067], ["C", 0.0, 0.6667, 0.067], ["C", 0.0, 0.1667, 0.067], ["Si", 0.1667, 0.5, 0.1074], ["Si", 0.3333, 0.8333, 0.1074], ["Si", 0.1667, 1.0, 0.1074], ["Si", 0.3333, 0.3333, 0.1074], ["Si", 0.5, 0.6667, 0.1074], ["Si", 0.5, 0.1667, 0.1074], ["Si", 0.6667, 0.5, 0.1074], ["Si", 0.8333, 0.8333, 0.1074], ["Si", 0.6667, 1.0, 0.1074], ["Si", 0.8333, 0.3333, 0.1074], ["Si", 0.0, 0.6667, 0.1074], ["Si", 0.0, 0.1667, 0.1074], ["C", 0.1667, 0.6667, 0.1209], ["C", 0.3333, 0.0, 0.1209], ["C", 0.1667, 0.1667, 0.1209], ["C", 0.3333, 0.5, 0.1209], ["C", 0.5, 0.8333, 0.1209], ["C", 0.5, 0.3333, 0.1209], ["C", 0.6667, 0.6667, 0.1209], ["C", 0.8333, 0.0, 0.1209], ["C", 0.6667, 0.1667, 0.1209], ["C", 0.8333, 0.5, 0.1209], ["C", 0.0, 0.8333, 0.1209], ["C", 0.0, 0.3333, 0.1209], ["Si", 0.1667, 0.6667, 0.1611], ["Si", 0.3333, 0.0, 0.1611], ["Si", 0.1667, 0.1667, 0.1611], ["Si", 0.3333, 0.5, 0.1611], ["Si", 0.5, 0.8333, 0.1611], ["Si", 0.5, 0.3333, 0.1611], ["Si", 0.6667, 0.6667, 0.1611], ["Si", 0.8333, 0.0, 0.1611], ["Si", 0.6667, 0.1667, 0.1611], ["Si", 0.8333, 0.5, 0.1611], ["Si", 0.0, 0.8333, 0.1611], ["Si", 0.0, 0.3333, 0.1611], ["C", 1.0, 0.5, 0.1744], ["C", 0.1667, 0.8333, 0.1744], ["C", 0.0, 0.0, 0.1744], ["C", 0.1667, 0.3333, 0.1744], ["C", 0.3333, 0.6667, 0.1744], ["C", 0.3333, 0.1667, 0.1744], ["C", 0.5, 0.5, 0.1744], ["C", 0.6667, 0.8333, 0.1744], ["C", 0.5, 1.0, 0.1744], ["C", 0.6667, 0.3333, 0.1744], ["C", 0.8333, 0.6667, 0.1744], ["C", 0.8333, 0.1667, 0.1744], ["Si", 1.0, 0.5, 0.2148], ["Si", 0.1667, 0.8333, 0.2148], ["Si", 0.0, 0.0, 0.2148], ["Si", 0.1667, 0.3333, 0.2148], ["Si", 0.3333, 0.6667, 0.2148], ["Si", 0.3333, 0.1667, 0.2148], ["Si", 0.5, 0.5, 0.2148], ["Si", 0.6667, 0.8333, 0.2148], ["Si", 0.5, 1.0, 0.2148], ["Si", 0.6667, 0.3333, 0.2148], ["Si", 0.8333, 0.6667, 0.2148], ["Si", 0.8333, 0.1667, 0.2148], ["C", 0.1667, 0.6667, 0.2283], ["C", 0.3333, 0.0, 0.2283], ["C", 0.1667, 0.1667, 0.2283], ["C", 0.3333, 0.5, 0.2283], ["C", 0.5, 0.8333, 0.2283], ["C", 0.5, 0.3333, 0.2283], ["C", 0.6667, 0.6667, 0.2283], ["C", 0.8333, 0.0, 0.2283], ["C", 0.6667, 0.1667, 0.2283], ["C", 0.8333, 0.5, 0.2283], ["C", 0.0, 0.8333, 0.2283], ["C", 0.0, 0.3333, 0.2283], ["H", 0.1667, 0.6667, 0.2511], ["H", 0.3333, 0.0, 0.2511], ["H", 0.1667, 0.1667, 0.2511], ["H", 0.3333, 0.5, 0.2511], ["H", 0.5, 0.8333, 0.2511], ["H", 0.5, 0.3333, 0.2511], ["H", 0.6667, 0.6667, 0.2511], ["H", 0.8333, 0.0, 0.2511], ["H", 0.6667, 0.1667, 0.2511], ["H", 0.8333, 0.5, 0.2511], ["H", 0.0, 0.8333, 0.2511], ["H", 0.0, 0.3333, 0.2511], ["N", 0.7941, 0.3137, 0.8174], ["La", 0.3891, 0.0189, 0.6496], ["O", 0.2189, 0.0584, 0.9237], ["N", 0.9626, 0.6298, 0.8995], ["O", 0.1012, 0.4656, 0.6633], ["N", 0.0769, 0.1361, 0.8753], ["O", 0.5102, 0.0114, 0.8162], ["B", 0.5561, 0.077, 0.7466], ["N", 0.6824, 0.3194, 0.6189], ["N", 0.7937, 0.6546, 0.963], ["O", 0.507, 0.5082, 0.6223], ["O", 0.459, 0.4122, 0.7875], ["O", 0.9379, 0.9908, 0.7997], ["O", 0.4022, 0.8456, 0.9085], ["La", 0.6298, 0.429, 0.6571], ["La", 0.4369, 0.0272, 0.938], ["La", 0.5284, 0.968, 0.8673], ["La", 0.315, 0.1574, 0.8725], ["La", 0.865, 0.7523, 0.7775], ["O", 0.3262, 0.3961, 0.6879], ["O", 0.1953, 0.3665, 0.9666], ["N", 0.9487, 0.3401, 0.8963], ["B", 0.6609, 0.6587, 0.9626], ["O", 0.9913, 0.0085, 0.6211], ["O", 0.6085, 0.6757, 0.6824], ["B", 0.8229, 0.4317, 0.7316], ["O", 0.6611, 0.791, 0.9651], ["La", 0.9808, 0.4742, 0.7872], ["O", 0.2217, 0.8112, 0.7233], ["O", 0.5269, 0.5316, 0.9666], ["La", 0.8138, 0.3954, 0.9289], ["O", 0.0847, 0.9308, 0.673], ["O", 0.7064, 0.3519, 0.7138], ["O", 0.2844, 0.9304, 0.8632], ["La", 0.1741, 0.1904, 0.6563], ["B", 0.5065, 0.5406, 0.7717], ["O", 0.1313, 0.8761, 0.7626], ["O", 0.3935, 0.1839, 0.6817], ["La", 0.8341, 0.8157, 0.6586], ["N", 0.9628, 0.7174, 0.8198], ["B", 0.188, 0.7921, 0.753], ["O", 0.7265, 0.6936, 0.8587], ["O", 0.8491, 0.8532, 0.7302], ["O", 0.0237, 0.179, 0.6989], ["La", 0.086, 0.9897, 0.7199], ["La", 0.6007, 0.765, 0.7281], ["O", 0.4811, 0.1334, 0.755], ["La", 0.5219, 0.5775, 0.8323], ["La", 0.2301, 0.8625, 0.8163], ["O", 0.8182, 0.5122, 0.7543], ["B", 0.7401, 0.0043, 0.6348], ["O", 0.3632, 0.6772, 0.8488], ["O", 0.4499, 0.5187, 0.7436], ["N", 0.7811, 0.1414, 0.6206], ["O", 0.2804, 0.1091, 0.8202], ["La", 0.3938, 0.604, 0.6585], ["N", 0.6406, 0.0249, 0.7389], ["O", 0.0134, 0.4876, 0.6188], ["B", 0.2395, 0.5588, 0.8381], ["O", 0.3186, 0.6312, 0.9652], ["La", 0.5473, 0.248, 0.8076], ["O", 0.8447, 0.1814, 0.9615], ["O", 0.1799, 0.8454, 0.6198], ["La", 0.9719, 0.2722, 0.853], ["La", 0.0378, 0.2209, 0.924], ["O", 0.2066, 0.7026, 0.7704], ["N", 0.0491, 0.0314, 0.9617], ["O", 0.3232, 0.162, 0.9669], ["La", 0.833, 0.5389, 0.8548], ["O", 0.6581, 0.1896, 0.6609], ["B", 0.1936, 0.0844, 0.9515], ["O", 0.5417, 0.3762, 0.8471], ["O", 0.6824, 0.87, 0.6198], ["O", 0.839, 0.6024, 0.6752], ["O", 0.7483, 0.9919, 0.6633], ["O", 0.5431, 0.1545, 0.898], ["La", 0.4615, 0.3152, 0.7237], ["O", 0.1876, 0.8426, 0.9639], ["La", 0.0519, 0.6705, 0.6557], ["La", 0.1755, 0.2166, 0.7928], ["O", 0.7691, 0.0216, 0.845], ["O", 0.227, 0.2156, 0.744], ["O", 0.6357, 0.2929, 0.9648], ["O", 0.9944, 0.5079, 0.9634], ["O", 0.338, 0.6689, 0.713], ["La", 0.7564, 0.0702, 0.7973], ["O", 0.0003, 0.2734, 0.7799], ["O", 0.1084, 0.5548, 0.8415], ["O", 0.943, 0.4115, 0.7289], ["O", 0.3338, 0.1684, 0.6205], ["N", 0.1567, 0.3575, 0.6222], ["La", 0.1782, 0.4009, 0.7227], ["O", 0.3402, 0.6932, 0.6192], ["N", 0.6079, 0.6815, 0.7819], ["O", 0.3049, 0.8019, 0.6772], ["B", 0.0895, 0.4294, 0.6347], ["La", 0.995, 0.7998, 0.9328], ["La", 0.1888, 0.6384, 0.8948], ["O", 0.2409, 0.4387, 0.8272], ["B", 0.7113, 0.2197, 0.633], ["O", 0.2441, 0.481, 0.9229], ["La", 0.8046, 0.1838, 0.6988], ["B", 0.2595, 0.4996, 0.9512], ["O", 0.8398, 0.6633, 0.6206], ["La", 0.9225, 0.9144, 0.8479], ["B", 0.291, 0.7603, 0.7052]]}, "structure_after_r2scan": {"lattice_angstrom": [[9.228, 5.328, 0.0], [-9.228, 5.328, 0.0], [0.0, 0.0, 46.884]], "sites_fractional": [["Si", 0.9996, 0.4961, 0.583], ["Si", 0.1624, 0.8297, 0.5858], ["Si", 0.9996, 0.0017, 0.5858], ["Si", 0.1638, 0.3366, 0.5866], ["Si", 0.3335, 0.6715, 0.5859], ["Si", 0.3345, 0.1711, 0.5872], ["Si", 0.5005, 0.5038, 0.5874], ["Si", 0.6714, 0.8405, 0.5838], ["Si", 0.5015, 0.0029, 0.5759], ["Si", 0.6682, 0.334, 0.5839], ["Si", 0.8367, 0.668, 0.5853], ["Si", 0.8258, 0.1637, 0.5832], ["C", 0.1659, 0.6664, 0.5713], ["C", 0.3317, 0.0009, 0.5725], ["C", 0.1681, 0.17, 0.5729], ["C", 0.3338, 0.5032, 0.5727], ["C", 0.5018, 0.8352, 0.5707], ["C", 0.5002, 0.3366, 0.5725], ["C", 0.6675, 0.6698, 0.5727], ["C", 0.8349, 0.0027, 0.5703], ["C", 0.6658, 0.1694, 0.5683], ["C", 0.8348, 0.5012, 0.5709], ["C", 0.0011, 0.8359, 0.5714], ["C", 0.9961, 0.3295, 0.5706], ["Si", 0.1659, 0.666, 0.5312], ["Si", 0.3322, 0.0004, 0.5305], ["Si", 0.1673, 0.168, 0.532], ["Si", 0.3331, 0.4999, 0.532], ["Si", 0.5004, 0.8326, 0.53], ["Si", 0.4993, 0.3344, 0.5318], ["Si", 0.667, 0.6671, 0.5317], ["Si", 0.8344, 0.0005, 0.5307], ["Si", 0.6672, 0.1678, 0.529], ["Si", 0.8337, 0.5006, 0.5309], ["Si", 0.9999, 0.8333, 0.5314], ["Si", 0.9995, 0.332, 0.5308], ["C", 0.1667, 0.5, 0.5175], ["C", 0.3333, 0.8333, 0.5175], ["C", 0.1667, 1.0, 0.5175], ["C", 0.3333, 0.3333, 0.5175], ["C", 0.5, 0.6667, 0.5175], ["C", 0.5, 0.1667, 0.5175], ["C", 0.6667, 0.5, 0.5175], ["C", 0.8333, 0.8333, 0.5175], ["C", 0.6667, 1.0, 0.5175], ["C", 0.8333, 0.3333, 0.5175], ["C", 0.0, 0.6667, 0.5175], ["C", 0.0, 0.1667, 0.5175], ["Si", 0.1667, 0.5, 0.4771], ["Si", 0.3333, 0.8333, 0.4771], ["Si", 0.1667, 1.0, 0.4771], ["Si", 0.3333, 0.3333, 0.4771], ["Si", 0.5, 0.6667, 0.4771], ["Si", 0.5, 0.1667, 0.4771], ["Si", 0.6667, 0.5, 0.4771], ["Si", 0.8333, 0.8333, 0.4771], ["Si", 0.6667, 1.0, 0.4771], ["Si", 0.8333, 0.3333, 0.4771], ["Si", 0.0, 0.6667, 0.4771], ["Si", 0.0, 0.1667, 0.4771], ["C", 0.1667, 0.6667, 0.4637], ["C", 0.3333, 0.0, 0.4637], ["C", 0.1667, 0.1667, 0.4637], ["C", 0.3333, 0.5, 0.4637], ["C", 0.5, 0.8333, 0.4637], ["C", 0.5, 0.3333, 0.4637], ["C", 0.6667, 0.6667, 0.4637], ["C", 0.8333, 0.0, 0.4637], ["C", 0.6667, 0.1667, 0.4637], ["C", 0.8333, 0.5, 0.4637], ["C", 0.0, 0.8333, 0.4637], ["C", 0.0, 0.3333, 0.4637], ["Si", 0.1667, 0.6667, 0.4234], ["Si", 0.3333, 0.0, 0.4234], ["Si", 0.1667, 0.1667, 0.4234], ["Si", 0.3333, 0.5, 0.4234], ["Si", 0.5, 0.8333, 0.4234], ["Si", 0.5, 0.3333, 0.4234], ["Si", 0.6667, 0.6667, 0.4234], ["Si", 0.8333, 0.0, 0.4234], ["Si", 0.6667, 0.1667, 0.4234], ["Si", 0.8333, 0.5, 0.4234], ["Si", 0.0, 0.8333, 0.4234], ["Si", 0.0, 0.3333, 0.4234], ["C", 1.0, 0.5, 0.4101], ["C", 0.1667, 0.8333, 0.4101], ["C", 0.0, 0.0, 0.4101], ["C", 0.1667, 0.3333, 0.4101], ["C", 0.3333, 0.6667, 0.4101], ["C", 0.3333, 0.1667, 0.4101], ["C", 0.5, 0.5, 0.4101], ["C", 0.6667, 0.8333, 0.4101], ["C", 0.5, 1.0, 0.4101], ["C", 0.6667, 0.3333, 0.4101], ["C", 0.8333, 0.6667, 0.4101], ["C", 0.8333, 0.1667, 0.4101], ["Si", 1.0, 0.5, 0.3697], ["Si", 0.1667, 0.8333, 0.3697], ["Si", 0.0, 0.0, 0.3697], ["Si", 0.1667, 0.3333, 0.3697], ["Si", 0.3333, 0.6667, 0.3697], ["Si", 0.3333, 0.1667, 0.3697], ["Si", 0.5, 0.5, 0.3697], ["Si", 0.6667, 0.8333, 0.3697], ["Si", 0.5, 1.0, 0.3697], ["Si", 0.6667, 0.3333, 0.3697], ["Si", 0.8333, 0.6667, 0.3697], ["Si", 0.8333, 0.1667, 0.3697], ["C", 0.1667, 0.6667, 0.3562], ["C", 0.3333, 0.0, 0.3562], ["C", 0.1667, 0.1667, 0.3562], ["C", 0.3333, 0.5, 0.3562], ["C", 0.5, 0.8333, 0.3562], ["C", 0.5, 0.3333, 0.3562], ["C", 0.6667, 0.6667, 0.3562], ["C", 0.8333, 0.0, 0.3562], ["C", 0.6667, 0.1667, 0.3562], ["C", 0.8333, 0.5, 0.3562], ["C", 0.0, 0.8333, 0.3562], ["C", 0.0, 0.3333, 0.3562], ["H", 0.1667, 0.6667, 0.3334], ["H", 0.3333, 0.0, 0.3334], ["H", 0.1667, 0.1667, 0.3334], ["H", 0.3333, 0.5, 0.3334], ["H", 0.5, 0.8333, 0.3334], ["H", 0.5, 0.3333, 0.3334], ["H", 0.6667, 0.6667, 0.3334], ["H", 0.8333, 0.0, 0.3334], ["H", 0.6667, 0.1667, 0.3334], ["H", 0.8333, 0.5, 0.3334], ["H", 0.0, 0.8333, 0.3334], ["H", 0.0, 0.3333, 0.3334], ["Si", 0.9949, 0.4982, 0.9984], ["Si", 0.1699, 0.8285, 0.9991], ["Si", 0.0058, 0.9999, 0.9975], ["Si", 0.1668, 0.334, 0.0012], ["Si", 0.3233, 0.6532, 0.9988], ["Si", 0.3307, 0.1687, 0.002], ["Si", 0.5011, 0.501, 0.0011], ["Si", 0.6687, 0.8283, 0.9994], ["Si", 0.5011, 0.9986, 0.0085], ["Si", 0.6598, 0.3258, 0.9985], ["Si", 0.8278, 0.661, 0.999], ["Si", 0.8364, 0.1661, 0.9969], ["C", 0.165, 0.6626, 0.0132], ["C", 0.3334, 0.9999, 0.0139], ["C", 0.1647, 0.1666, 0.0142], ["C", 0.334, 0.4979, 0.0143], ["C", 0.4963, 0.8268, 0.0109], ["C", 0.4987, 0.3325, 0.0134], ["C", 0.6663, 0.6658, 0.0153], ["C", 0.8349, 0.9982, 0.0111], ["C", 0.6695, 0.1645, 0.0135], ["C", 0.8276, 0.4942, 0.0126], ["C", 0.0014, 0.8299, 0.0118], ["C", 0.9986, 0.3324, 0.0127], ["Si", 0.1653, 0.665, 0.0532], ["Si", 0.3325, 0.9999, 0.0547], ["Si", 0.1657, 0.1669, 0.0539], ["Si", 0.333, 0.4994, 0.054], ["Si", 0.4991, 0.831, 0.054], ["Si", 0.5002, 0.3342, 0.0536], ["Si", 0.6675, 0.6667, 0.0542], ["Si", 0.8347, 0.9997, 0.0524], ["Si", 0.6686, 0.1676, 0.0542], ["Si", 0.832, 0.4991, 0.0529], ["Si", 0.9995, 0.8319, 0.0526], ["Si", 0.9994, 0.3329, 0.053], ["C", 0.1667, 0.5, 0.067], ["C", 0.3333, 0.8333, 0.067], ["C", 0.1667, 1.0, 0.067], ["C", 0.3333, 0.3333, 0.067], ["C", 0.5, 0.6667, 0.067], ["C", 0.5, 0.1667, 0.067], ["C", 0.6667, 0.5, 0.067], ["C", 0.8333, 0.8333, 0.067], ["C", 0.6667, 1.0, 0.067], ["C", 0.8333, 0.3333, 0.067], ["C", 0.0, 0.6667, 0.067], ["C", 0.0, 0.1667, 0.067], ["Si", 0.1667, 0.5, 0.1074], ["Si", 0.3333, 0.8333, 0.1074], ["Si", 0.1667, 1.0, 0.1074], ["Si", 0.3333, 0.3333, 0.1074], ["Si", 0.5, 0.6667, 0.1074], ["Si", 0.5, 0.1667, 0.1074], ["Si", 0.6667, 0.5, 0.1074], ["Si", 0.8333, 0.8333, 0.1074], ["Si", 0.6667, 1.0, 0.1074], ["Si", 0.8333, 0.3333, 0.1074], ["Si", 0.0, 0.6667, 0.1074], ["Si", 0.0, 0.1667, 0.1074], ["C", 0.1667, 0.6667, 0.1209], ["C", 0.3333, 0.0, 0.1209], ["C", 0.1667, 0.1667, 0.1209], ["C", 0.3333, 0.5, 0.1209], ["C", 0.5, 0.8333, 0.1209], ["C", 0.5, 0.3333, 0.1209], ["C", 0.6667, 0.6667, 0.1209], ["C", 0.8333, 0.0, 0.1209], ["C", 0.6667, 0.1667, 0.1209], ["C", 0.8333, 0.5, 0.1209], ["C", 0.0, 0.8333, 0.1209], ["C", 0.0, 0.3333, 0.1209], ["Si", 0.1667, 0.6667, 0.1611], ["Si", 0.3333, 0.0, 0.1611], ["Si", 0.1667, 0.1667, 0.1611], ["Si", 0.3333, 0.5, 0.1611], ["Si", 0.5, 0.8333, 0.1611], ["Si", 0.5, 0.3333, 0.1611], ["Si", 0.6667, 0.6667, 0.1611], ["Si", 0.8333, 0.0, 0.1611], ["Si", 0.6667, 0.1667, 0.1611], ["Si", 0.8333, 0.5, 0.1611], ["Si", 0.0, 0.8333, 0.1611], ["Si", 0.0, 0.3333, 0.1611], ["C", 1.0, 0.5, 0.1744], ["C", 0.1667, 0.8333, 0.1744], ["C", 0.0, 0.0, 0.1744], ["C", 0.1667, 0.3333, 0.1744], ["C", 0.3333, 0.6667, 0.1744], ["C", 0.3333, 0.1667, 0.1744], ["C", 0.5, 0.5, 0.1744], ["C", 0.6667, 0.8333, 0.1744], ["C", 0.5, 1.0, 0.1744], ["C", 0.6667, 0.3333, 0.1744], ["C", 0.8333, 0.6667, 0.1744], ["C", 0.8333, 0.1667, 0.1744], ["Si", 1.0, 0.5, 0.2148], ["Si", 0.1667, 0.8333, 0.2148], ["Si", 0.0, 0.0, 0.2148], ["Si", 0.1667, 0.3333, 0.2148], ["Si", 0.3333, 0.6667, 0.2148], ["Si", 0.3333, 0.1667, 0.2148], ["Si", 0.5, 0.5, 0.2148], ["Si", 0.6667, 0.8333, 0.2148], ["Si", 0.5, 1.0, 0.2148], ["Si", 0.6667, 0.3333, 0.2148], ["Si", 0.8333, 0.6667, 0.2148], ["Si", 0.8333, 0.1667, 0.2148], ["C", 0.1667, 0.6667, 0.2283], ["C", 0.3333, 0.0, 0.2283], ["C", 0.1667, 0.1667, 0.2283], ["C", 0.3333, 0.5, 0.2283], ["C", 0.5, 0.8333, 0.2283], ["C", 0.5, 0.3333, 0.2283], ["C", 0.6667, 0.6667, 0.2283], ["C", 0.8333, 0.0, 0.2283], ["C", 0.6667, 0.1667, 0.2283], ["C", 0.8333, 0.5, 0.2283], ["C", 0.0, 0.8333, 0.2283], ["C", 0.0, 0.3333, 0.2283], ["H", 0.1667, 0.6667, 0.2511], ["H", 0.3333, 0.0, 0.2511], ["H", 0.1667, 0.1667, 0.2511], ["H", 0.3333, 0.5, 0.2511], ["H", 0.5, 0.8333, 0.2511], ["H", 0.5, 0.3333, 0.2511], ["H", 0.6667, 0.6667, 0.2511], ["H", 0.8333, 0.0, 0.2511], ["H", 0.6667, 0.1667, 0.2511], ["H", 0.8333, 0.5, 0.2511], ["H", 0.0, 0.8333, 0.2511], ["H", 0.0, 0.3333, 0.2511], ["N", 0.7899, 0.2421, 0.8132], ["La", 0.3556, 0.9749, 0.652], ["O", 0.216, 0.0405, 0.9248], ["N", 0.9684, 0.6002, 0.9005], ["O", 0.0606, 0.4275, 0.6636], ["N", 0.0579, 0.0928, 0.8778], ["O", 0.4987, 0.9784, 0.821], ["B", 0.5436, 0.0417, 0.7466], ["N", 0.6711, 0.307, 0.619], ["N", 0.7921, 0.656, 0.9631], ["O", 0.5054, 0.5075, 0.6225], ["O", 0.4503, 0.374, 0.7885], ["O", 0.9268, 0.9693, 0.8016], ["O", 0.4449, 0.8686, 0.9103], ["La", 0.5648, 0.3737, 0.656], ["La", 0.4466, 0.0398, 0.94], ["La", 0.5789, 0.0094, 0.8723], ["La", 0.3006, 0.126, 0.8728], ["La", 0.8494, 0.7153, 0.7788], ["O", 0.3307, 0.3672, 0.6845], ["O", 0.1805, 0.3533, 0.966], ["N", 0.8504, 0.2231, 0.8948], ["B", 0.6592, 0.658, 0.9624], ["O", 0.9859, 0.001, 0.62], ["O", 0.5765, 0.6952, 0.6826], ["B", 0.8026, 0.3916, 0.7356], ["O", 0.6578, 0.7899, 0.965], ["La", 0.9794, 0.4432, 0.7875], ["O", 0.1894, 0.7747, 0.7249], ["O", 0.5252, 0.5308, 0.9663], ["La", 0.8181, 0.3713, 0.9284], ["O", 0.0345, 0.8772, 0.673], ["O", 0.6863, 0.3111, 0.7178], ["O", 0.2614, 0.8882, 0.8681], ["La", 0.1367, 0.1568, 0.6573], ["B", 0.496, 0.5045, 0.7735], ["O", 0.113, 0.8512, 0.7645], ["O", 0.3417, 0.1173, 0.6849], ["La", 0.7887, 0.7779, 0.6574], ["N", 0.9555, 0.6829, 0.8215], ["B", 0.1691, 0.7674, 0.755], ["O", 0.7202, 0.6501, 0.8616], ["O", 0.8256, 0.8138, 0.7336], ["O", 0.0111, 0.1524, 0.7018], ["La", 0.0618, 0.9514, 0.7199], ["La", 0.5788, 0.7352, 0.7304], ["O", 0.4637, 0.0908, 0.7565], ["La", 0.513, 0.5363, 0.8348], ["La", 0.2266, 0.8308, 0.8186], ["O", 0.7986, 0.4719, 0.7585], ["B", 0.7546, 0.0069, 0.6333], ["O", 0.3483, 0.6261, 0.852], ["O", 0.4428, 0.4849, 0.745], ["N", 0.7733, 0.1359, 0.6192], ["O", 0.278, 0.0742, 0.8223], ["La", 0.3563, 0.5746, 0.6599], ["N", 0.63, 0.9934, 0.7385], ["O", 0.0056, 0.4777, 0.6182], ["B", 0.2266, 0.5035, 0.8419], ["O", 0.3012, 0.6172, 0.9642], ["La", 0.5466, 0.2154, 0.8069], ["O", 0.836, 0.1726, 0.9626], ["O", 0.1657, 0.8274, 0.6203], ["La", 0.9563, 0.2262, 0.8526], ["La", 0.0093, 0.1765, 0.9233], ["O", 0.1965, 0.6845, 0.7727], ["N", 0.0428, 0.017, 0.9616], ["O", 0.317, 0.1565, 0.9672], ["La", 0.833, 0.5086, 0.8567], ["O", 0.6281, 0.1524, 0.6591], ["B", 0.1874, 0.0696, 0.9517], ["O", 0.5508, 0.3417, 0.8464], ["O", 0.6825, 0.8694, 0.6193], ["O", 0.7748, 0.5531, 0.6733], ["O", 0.7888, 0.0074, 0.6608], ["O", 0.5243, 0.1637, 0.9014], ["La", 0.4412, 0.2733, 0.7248], ["O", 0.1981, 0.8407, 0.9649], ["La", 0.0026, 0.6355, 0.6561], ["La", 0.1704, 0.1774, 0.7931], ["O", 0.7475, 0.9669, 0.8469], ["O", 0.2165, 0.1723, 0.7444], ["O", 0.6338, 0.2869, 0.965], ["O", 0.9897, 0.507, 0.9643], ["O", 0.3073, 0.6332, 0.7148], ["La", 0.7106, 0.9957, 0.7993], ["O", 0.097, 0.3265, 0.7739], ["O", 0.0962, 0.503, 0.8419], ["O", 0.9256, 0.3772, 0.732], ["O", 0.334, 0.1629, 0.6222], ["N", 0.1487, 0.3478, 0.623], ["La", 0.1664, 0.3688, 0.7268], ["O", 0.3487, 0.6997, 0.6198], ["N", 0.5923, 0.6445, 0.7854], ["O", 0.2581, 0.7538, 0.6782], ["B", 0.0678, 0.4077, 0.6348], ["La", 0.9989, 0.7744, 0.9326], ["La", 0.2267, 0.672, 0.8927], ["O", 0.2338, 0.3818, 0.8344], ["B", 0.6944, 0.2019, 0.6324], ["O", 0.1925, 0.4638, 0.9226], ["La", 0.7931, 0.1623, 0.6988], ["B", 0.2263, 0.4832, 0.9504], ["O", 0.8442, 0.6615, 0.6195], ["La", 0.9091, 0.8737, 0.8494], ["B", 0.2545, 0.7195, 0.7067]]}, "definitions": "The barrier for holes is the channel's valence edge less the insulator's, and that for electrons is the insulator's conduction edge less the channel's. By our own rule, the glass's valence edge passes over one filled level for every 20 anions, which in oxides usually puts it 0.2 to 0.7 eV under the highest, and with nitrogen can put it further. Its conduction edge passes over up to as many empty levels that are spread over fewer than ten atoms.", "run_times": ["r²SCAN and HSE06 on the channel's crystal (8 atoms): 8 s on 16 vCPUs (Intel Xeon).", "melt, quench and vibrations of the glass with PET-MAD, 6 runs (104 atoms): 1,012 to 1,452 s each on 4 vCPUs (Intel Xeon).", "r²SCAN relaxation of the glass in the DFT code, 6 runs (104 atoms): 184 to 1,135 s each on 16 vCPUs (AMD EPYC, Intel Xeon).", "levels of the glass in the DFT code, once with HSE06 and twice with dielectric-dependent PBE0, 6 runs (104 atoms): 271 to 829 s each on 16 vCPUs (AMD EPYC, Intel Xeon).", "melt and quench of the insulator on the channel with PET-MAD, 10 runs (274 atoms): 1,111 to 4,411 s each on 16 vCPUs (AMD EPYC).", "r²SCAN relaxation of the stack in the DFT code, 10 runs (370 atoms): 212 to 639 s each on 16 vCPUs (AMD EPYC, Intel Xeon)."]}